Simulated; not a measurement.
{"series": "W((CH3)3CN)2(N(CH3)2)2* → W((CH3)3CN)2(N(CH3)2)* + N(CH3)2*, on the clean faces of conductors", "what_changes": "the face", "about": "These values are gathered from the members' own records, and the series may have further members that aren't given here. A pair of members is compared in the methods that have both. The methods disagree on it if two put it in opposite orders, each by more than any stated margin, and it's otherwise too close to tell if one is within that margin. Signs are counted likewise. A percentage is null where the mean size is within the margin. Agreement between methods doesn't show that they're right.", "quantities": [{"quantity": "the reaction's energy, in eV", "methods_and_checks": ["Plane-wave PAW DFT. rev-vdW-DF2 made the structures and vibrations, from starts that learned potentials proposed, and r²SCAN+rVV10, optB88-vdW and RPBE are single points on those structures. optB88-vdW is close kin to rev-vdW-DF2, so their agreement shows little, and RPBE has no dispersion, so it binds large fragments too weakly. A star marks what is adsorbed. Each fragment is alone in its cell on a clean face, where a film that grows is crowded and rough. Energies are electronic, with no zero-point energy unless they say so. Against 9 binding energies of H, O and small molecules on Ru, Rh and Ir, derived from measurements, the mean absolute error was 0.33 eV (29% of the mean size) in rev-vdW-DF2, 0.49 (43%) in r²SCAN+rVV10, 0.33 (29%) in optB88-vdW and 0.29 (25%) in RPBE. In rev-vdW-DF2, all of them were too strong. RPBE's error is mostly that of NH₃ and two alkanes, which it binds too weakly or not at all. In rev-vdW-DF2, 7 differences between them of over 0.2 eV (0.61 on average) were 25% off, and 100% had the right sign. So rev-vdW-DF2 missed our pass mark (0.2 eV and 25%, with differences under 50% off and 85% right in sign). Trends between faces are barely tested. No measured case had a halogen, a precursor or a large ligand, or was on Mo or a compound. In all 26 whole reactions that were checked against tabulated enthalpies (of metal halides, carbonyls and RuO₄), all four methods put the way from the gaseous precursor to the film too far uphill, by a mean 1.6 to 1.9 eV a molecule (47% to 57% of the mean size). Their spread doesn't show this error, and how it's shared among the steps is unknown."], "members": [{"member": "W(110)", "rev-vdW-DF2": -0.97, "r²SCAN+rVV10": -1.11, "optB88-vdW": -0.86, "RPBE": -1.41}, {"member": "tetragonal WSi₂(112)", "rev-vdW-DF2": -1.16, "r²SCAN+rVV10": -1.18, "optB88-vdW": -1.04, "RPBE": -1.46}], "agreement": {"margin": 0.05, "all methods but RPBE": {"on_each_member's_sign": {"agree": 2, "disagree": 0}, "on_each_pair's_order": {"agree": 1, "disagree": 0}}, "all methods": {"on_each_member's_sign": {"agree": 2, "disagree": 0}, "on_each_pair's_order": {"agree": 0, "disagree": 0, "too_close_to_tell": 1}}, "r²SCAN+rVV10 against rev-vdW-DF2": {"on_each_member's_sign": {"agree": 2, "disagree": 0}, "on_each_pair's_order": {"agree": 1, "disagree": 0}, "mean_difference": -0.08, "mean_absolute_difference_as_percent_of_the_mean_size": 7.5, "mean_absolute_difference_in_changes_between_members_as_percent_of_their_mean_size": 63.2}, "optB88-vdW against rev-vdW-DF2": {"on_each_member's_sign": {"agree": 2, "disagree": 0}, "on_each_pair's_order": {"agree": 1, "disagree": 0}, "mean_difference": 0.115, "mean_absolute_difference_as_percent_of_the_mean_size": 10.8, "mean_absolute_difference_in_changes_between_members_as_percent_of_their_mean_size": 5.3}, "RPBE against rev-vdW-DF2": {"on_each_member's_sign": {"agree": 2, "disagree": 0}, "on_each_pair's_order": {"agree": 0, "disagree": 0, "too_close_to_tell": 1}, "mean_difference": -0.37, "mean_absolute_difference_as_percent_of_the_mean_size": 34.7, "mean_absolute_difference_in_changes_between_members_as_percent_of_their_mean_size": 73.7}}}, {"quantity": "the barrier, as the rise from the reactants to the highest of them, the top and the products, in eV", "methods_and_checks": ["Plane-wave PAW DFT. rev-vdW-DF2 made the structures and vibrations, from starts that learned potentials proposed, and r²SCAN+rVV10, optB88-vdW and RPBE are single points on those structures. optB88-vdW is close kin to rev-vdW-DF2, so their agreement shows little, and RPBE has no dispersion, so it binds large fragments too weakly. A star marks what is adsorbed. Each fragment is alone in its cell on a clean face, where a film that grows is crowded and rough. Energies are electronic, with no zero-point energy unless they say so. Against 15 barriers of small molecules on Ru, Rh, Ir and NiAl, derived from measurements (three are those of functionals that match molecular beams, one of them RPBE), the mean absolute error was 0.41 eV (46% of the mean size) in rev-vdW-DF2, 0.50 (55%) in r²SCAN+rVV10, 0.35 (39%) in optB88-vdW and 0.16 (18%) in RPBE. On average rev-vdW-DF2 put the 7 from the gas 0.56 eV (77%) too low, the 5 splittings on the surface 0.29 eV (31%) too low and the 3 recombinations 0.28 eV (22%) too high. In rev-vdW-DF2, 29 differences between them of over 0.2 eV (0.87 on average) were 58% off, and 86% had the right sign. So rev-vdW-DF2 missed our pass mark (0.2 eV and 25%, with differences under 50% off and 85% right in sign). RPBE met it. Trends between faces are barely tested. No measured case had a halogen, a precursor or a large ligand, or was on Mo or a silicide. In all 26 whole reactions that were checked against tabulated enthalpies (of metal halides, carbonyls and RuO₄), all four methods put the way from the gaseous precursor to the film too far uphill, by a mean 1.6 to 1.9 eV a molecule (47% to 57% of the mean size). Their spread doesn't show this error, and how it's shared among the steps is unknown."], "members": [{"member": "W(110)", "rev-vdW-DF2": 0.19, "r²SCAN+rVV10": 0.18, "optB88-vdW": 0.2, "RPBE": 0.0}, {"member": "tetragonal WSi₂(112)", "note": "On a rigid slab the saddle has no imaginary mode, so its lowest one is left out of the rates. The top moves an atom of the slab by 0.93 Å, so it doesn't simply lie on the face as that was cut. ", "rev-vdW-DF2": 0.34, "r²SCAN+rVV10": 0.41, "optB88-vdW": 0.29, "RPBE": 0.21}], "agreement": {"margin": 0.05, "all methods but RPBE": {"on_each_member's_sign": {"agree": 2, "disagree": 0}, "on_each_pair's_order": {"agree": 1, "disagree": 0}}, "all methods": {"on_each_member's_sign": {"agree": 1, "disagree": 0, "too_close_to_tell": 1}, "on_each_pair's_order": {"agree": 1, "disagree": 0}}, "r²SCAN+rVV10 against rev-vdW-DF2": {"on_each_member's_sign": {"agree": 2, "disagree": 0}, "on_each_pair's_order": {"agree": 1, "disagree": 0}, "mean_difference": 0.03, "mean_absolute_difference_as_percent_of_the_mean_size": 15.1, "mean_absolute_difference_in_changes_between_members_as_percent_of_their_mean_size": 53.3}, "optB88-vdW against rev-vdW-DF2": {"on_each_member's_sign": {"agree": 2, "disagree": 0}, "on_each_pair's_order": {"agree": 1, "disagree": 0}, "mean_difference": -0.02, "mean_absolute_difference_as_percent_of_the_mean_size": 11.3, "mean_absolute_difference_in_changes_between_members_as_percent_of_their_mean_size": 40.0}, "RPBE against rev-vdW-DF2": {"on_each_member's_sign": {"agree": 1, "disagree": 0, "too_close_to_tell": 1}, "on_each_pair's_order": {"agree": 1, "disagree": 0}, "mean_difference": -0.16, "mean_absolute_difference_as_percent_of_the_mean_size": 60.4, "mean_absolute_difference_in_changes_between_members_as_percent_of_their_mean_size": 40.0}}}]}